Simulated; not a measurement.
{"formula": "SrMg2Au", "space_group": "Cmcm", "property": "vacancy", "of": {"defect": "Au vacancy", "charge": 0}, "method": {"name": "r²SCAN supercell, relaxed in a fixed cell", "program": "dft", "known_error": "In 25 pure metals the vacancy's energy was 0.3 eV from the measured one on average and up to 1.1 eV off; no alloy or metallic compound was checked, and of magnetic compounds only two oxides, whose O vacancies were 0.3 and 0.9 eV too high."}, "notes": ["It is in a supercell of 48 atoms that repeats every 11.3 Å.", "Its cell was run without spin, so no moment was looked for.", "In the compound the chemical potential of Au is at most its element's, and wherever it is lower, the vacancy costs less by as much.", "The values leave out spin–orbit coupling."], "caution": "Some of these results are doubtful; see the notes after them.", "values": {"formation_energy_with_its_atom_put_in_its_element_eV": 2.33, "the_same_with_no_atom_moved_eV": 2.37, "element_as": "fcc Au (space group Fm-3m)", "change_of_net_moment_muB": null}, "structure": {"cell": {"a": 4.43, "b": 11.314, "c": 8.362}, "sites": [["Sr", "4c", 0, 0.0523, 0.25], ["Mg", "8f", 0, 0.3355, 0.0589], ["Au", "4c", 0, 0.7701, 0.25]], "relaxed_in": "r²SCAN", "starting_structure": "a calculated one from the Materials Cloud three-dimensional crystals database, as copied in the data set Massive Atomic Diversity"}, "ground_state": {"method": "r²SCAN", "program": "dft", "energy_above_hull_meV_per_atom": 0, "magnetic_order": "none"}, "notes_on_the_results": {"notes": ["The energy with no atom moved is rough, since it adds the gain by relaxing as found on the relaxation's coarser k-points.", "Relaxing moves the nearest atoms: 6 Mg by 0.05 Å outwards on average; 3 Sr by under 0.01 Å.", "The final run's finer k-points raised the vacancy's energy by 0.12 eV, which is included. A learned potential (PET-OMat) gave DFT its first guess, and found no other low minimum by pushing the atoms around this vacancy."]}, "run_times": {"this_property": ["The learned potential PET-OMat, relaxations of a supercell with a vacancy (47 atoms, 1 defect position): 24 s on 16 vCPUs (AMD EPYC).", "r²SCAN relaxation in a fixed cell, 2 runs (16 k-points, 4 steps): 22 s (48 atoms) and 32 s (47 atoms) on 16 vCPUs.", "r²SCAN single point, 3 runs: from 11 s (8 atoms, 750 k-points) to 64 s (47 atoms, 5×5×5 k-mesh) on 16 vCPUs (AMD EPYC), summing to 96 s.", "r²SCAN single point (8 atoms, 96 k-points): 7 s on 4 vCPUs (AMD EPYC).", "Together these used 47 vCPU-minutes.", "Its runs, timed or not, include those on the perfect crystal, but not any shared ones behind its element's energy."]}}